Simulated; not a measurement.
{"formula": "CsNiRuBr6", "space_group": "P312", "property": "orbital make-up of the electronic states", "method": {"name": "r²SCAN+U+rVV10 (U = 2.4 eV on Ni), with Löwdin's projections of the states", "program": "our DFT code", "known_error": "In our tests on eleven compounds of Cr to Ni, VASP's U, which acts on other orbitals than our DFT code's, gave the d states 1 to 9 points more of the valence edge, in one made the lowest empty state another band's, and moved the d states' centre up by up to 0.4 eV and the anion's p down by up to 0.6 in the five where those were compared, while another choice of orbitals often changes a share by 10 to 60% of itself."}, "notes": ["Our DFT code projects the states on free atoms' orbitals, made orthogonal by Löwdin's method, and our own script averages over energy, so counts and shares are approximate.", "A shell's centre is the mean energy of the middle 80% of its filled states, over all its element's atoms, and its marks are the means around their 10% and 90% points. Its count includes its share of the bonds, so a formally empty shell has one too.", "Energies are from the valence-band top, and states are counted down to −12 eV, or −17 for Cs 5p and Br 4p. A shell may have gaps between its marks, so its centre is a mean and needn't be a level. Weight in a distant band can pull a mark far out, and the centre too.", "The U lowers the filled states of the shell that it acts on and raises the empty ones, so these figures depend on its size.", "The shares of the highest filled and the lowest empty state are means over any states that are degenerate with them. Those within 0.3 eV can differ, since a flatter band nearby can outweigh that state.", "The rest of the states lies in shells that aren't named, such as most elements' outer s, or in no orbital, as between the atoms. Most metals' empty p shells aren't projected on, so their neighbours' counts and shares take in part of that weight.", "The empty d shell of Cs isn't projected on, so the other atoms' shares take in part of that weight.", "These states are calculated without spin–orbit coupling, which would split Br 4p and Cs 5p.", "The remaining notes are on the crystal's structure and ground state.", "r²SCAN+U+rVV10 can choose the wrong magnetic order, or give one to a crystal that really has none."], "caution": "The crystal's structure or ground state is in some doubt; see the notes after the results.", "values": {"filled_shells": {"Cs 5p": {"electrons_per_atom": 6.0, "centre_eV": -8.1, "lower_mark_eV": -8.1, "upper_mark_eV": -8.0}, "Ni 3d": {"electrons_per_atom": 8.3, "centre_eV": -4.2, "lower_mark_eV": -5.9, "upper_mark_eV": -2.5}, "Ru 4d": {"electrons_per_atom": 6.8, "centre_eV": -2.1, "lower_mark_eV": -4.6, "upper_mark_eV": -0.1}, "Br 4p": {"electrons_per_atom": 5.4, "centre_eV": -2.86, "lower_mark_eV": -4.8, "upper_mark_eV": -1.2}}, "shares_within_0.3_eV_of_the_valence_band_top_percent": {"Ru 4d": 68, "Br 4p": 29, "Ni 3d": 1, "the rest": 2}, "shares_within_0.3_eV_of_the_conduction_band_bottom_percent": {"Ru 4d": 76, "Br 4p": 21, "the rest": 3}, "shares_of_the_highest_filled_state_percent": {"Ru 4d": 66, "Br 4p": 32, "Ni 3d": 1, "the rest": 1}, "shares_of_the_lowest_empty_state_percent": {"Ru 4d": 78, "Br 4p": 19, "the rest": 3}}, "structure": {"cell": {"a": 6.507, "c": 8.192}, "sites": [["Cs", "1a", 0, 0, 0], ["Ni", "1d", "1/3", "2/3", 0.5], ["Ru", "1f", "2/3", "1/3", 0.5], ["Br", "6l", 0.3652, 0.0047, 0.3243]], "relaxed_in": "r²SCAN+U+rVV10 (U = 2.4 eV on Ni)", "starting_structure": "a calculated one from the Alexandria database"}, "ground_state": {"method": "r²SCAN+U+rVV10", "program": "our DFT code", "energy_above_hull_meV_per_atom": 70, "magnetic_order": "antiferromagnetic"}, "notes_on_the_results": {"notes": ["The highest energy at which Cs 5p holds most of the states is −8.02 eV, and the next band begins 2.05 eV above that.", "The remaining notes are on the crystal's structure and ground state.", "In its magnetic order, a distortion strains the crystal by up to 0.4% and shifts atoms by up to 0.03 Å, which is averaged out in the structure that is given.", "The crystal has moments on Ru, which has no U, and in our tests on such compounds the gap in r²SCAN+U+rVV10 was typically a third of HSE06's.", "The ground state leaves out spin–orbit coupling, which is strong on Ru, and can change or remove the moments, and with them the order and any gap."]}, "run_times": {"this_property": ["Our DFT code, r²SCAN+U+rVV10 single point with density of states (18 atoms, 80 k-points, 324-point k-mesh for the density of states, spin-polarised): 4.6 min on 16 vCPUs (Intel Xeon)."]}}